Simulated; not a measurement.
{"formula": "CsLi2AcBi2", "space_group": "P-3m1", "property": "effective masses", "method": {"name": "r²SCAN+rVV10 without spin–orbit coupling or phonons, as the bare bands' conductivity masses, averaged over each edge's carriers at 300 K", "program": "The DFT code and BoltzTraP2 26.3.1", "known_error": "In our tests on two lead chalcogenides, of whose gaps spin–orbit coupling takes much, masses without it were about four times the measured ones or more."}, "notes": ["A carrier's mass is the harmonic mean over directions.", "The distance to the next band is the least at one k-point, among the states within 0.1 eV of the edge.", "Spin–orbit coupling splits a degenerate valence top, and can make the holes' density-of-states mass lighter.", "The remaining notes are on the crystal's structure and ground state.", "The ground state's two gaps alone don't show whether spin–orbit coupling has inverted the bands.", "Without spin–orbit coupling, the gap in r²SCAN+rVV10 of a compound of Pb, Bi or Po can be far wider than the real one, as it is in PbTe and Bi₂Te₃.", "With spin–orbit coupling a gap in r²SCAN+rVV10 is usually too narrow, unless the bands are inverted, so it needn't be nearer the real one than the gap without."], "caution": "Some of these results are doubtful; see the notes after them.", "structure": {"cell": {"a": 4.924, "c": 9.961}, "sites": [["Cs", "1a", 0, 0, 0], ["Li", "2d", "1/3", "2/3", 0.2743], ["Ac", "1b", 0, 0, 0.5], ["Bi", "2d", "1/3", "2/3", 0.7039]], "relaxed_in": "r²SCAN+rVV10", "starting_structure": "a calculated one from the Alexandria database"}, "values": {"electron_mass_mₑ": 0.5, "electron_masses_by_direction_mₑ": {"in the ab plane": 0.38, "along c": 1.5}, "electron_density_of_states_mass_mₑ": 1.6, "effective_density_of_conduction_states_at_300_K_per_cm3": 4.9e+19, "conduction_bottom_at": "M", "distance_to_the_next_conduction_band_eV": 0.65, "hole_mass_mₑ": 0.41, "hole_masses_by_direction_mₑ": {"in the ab plane": 0.28, "along c": 2.7}, "hole_density_of_states_mass_mₑ": 0.86, "effective_density_of_valence_states_at_300_K_per_cm3": 2e+19, "valence_top_at": "Γ", "distance_to_the_next_valence_band_eV": 0.0}, "ground_state": {"method": "r²SCAN+rVV10", "program": "dft", "energy_above_hull_meV_per_atom": 0, "magnetic_order": "none"}, "notes_on_the_results": {"notes": ["Spin–orbit coupling, which is left out, takes much of HSE06's gap, so the real masses may be far from these, and even several times lighter.", "Two bands meet at the valence top, to within 5 meV.", "Spin–orbit coupling may invert these bands, which would make these masses false."]}, "run_times": {"this_property": ["r²SCAN+rVV10 single point with band energies (6 atoms, 196 k-points, bands at 44 k-points): 15 s on 4 vCPUs (Intel Xeon).", "r²SCAN+rVV10 single point with band energies, 5 runs (6 atoms, 196 k-points): from 8 s (bands at 256 k-points) to 16 s (bands at 320 k-points) on 16 vCPUs, summing to 59 s.", "BoltzTraP2, band interpolation and Boltzmann transport (6 atoms, 4 bands, 563 irreducible k-points): 55 s on 4 vCPUs (AMD EPYC).", "Together these used 20 vCPU-minutes."]}}